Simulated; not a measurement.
{"formula": "NiRuSe4", "space_group": "P2_1/c", "property": "Bader charges", "method": {"name": "r²SCAN, with Bader's analysis of the density", "program": "our DFT code", "known_error": "In our tests on over 100 crystals, our DFT code's and VASP's mean charges of an element differed by 0.01 e in the median, and by about 0.3 e at most, in perchlorates, where our DFT code's match a calculation with all the electrons."}, "notes": ["A Bader charge is not an oxidation state: in a salt it's usually smaller, and in an alloy it also counts how the atoms share the space.", "Our own script averages the atoms' charges, and gives any maximum of the density on a bond between two like atoms of a non-metal or metalloid to those atoms.", "The remaining notes are on the crystal's structure and ground state.", "r²SCAN's large moments can open a gap in a chalcogenide or pnictide of Fe, Co or Ni that is really a metal, as FeSe is, though a real gap may also be over twice as wide.", "r²SCAN can choose the wrong magnetic order, or give one to a crystal that really has none."], "structure": {"cell": {"a": 6.002, "b": 6.006, "c": 6.004, "beta": 90.21}, "sites": [["Ni", "2a", 0, 0, 0], ["Ru", "2d", 0.5, 0, 0.5], ["Se", "4e", 0.1194, 0.115, 0.3866], ["Se", "4e", 0.3871, 0.6204, 0.3789]], "relaxed_in": "r²SCAN", "starting_structure": "a calculated one, made by putting other elements into a structure from the Materials Project or the Crystallography Open Database and relaxing it with the learned potential PET-OMat"}, "values": {"mean_charges_e": {"Ni": 0.62, "Ru": 0.42, "Se": -0.26}, "mean_basin_volumes_Å3": {"Ni": 11.6, "Ru": 15.4, "Se": 20.3}}, "ground_state": {"method": "r²SCAN", "program": "our DFT code", "energy_above_hull_meV_per_atom": 8, "magnetic_order": "antiferromagnetic"}, "run_times": {"this_property": ["Our DFT code, r²SCAN single point with Bader charges (12 atoms, 180 k-points, spin-polarised): 67 s on 16 vCPUs (AMD EPYC)."]}}